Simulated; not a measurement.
{"formula": "In2TiO5", "space_group": "Pnma", "property": "point defect", "of": {"defect": "Ti on In's site", "site": ["In", "4c", 0.1725, 0.25, 0.7395]}, "method": {"name": "r²SCAN supercell at one k-point, searched from several starting structures in PBEsol, relaxed in VASP, given its energies by single points in our DFT code, corrected for its size, and set against HSE06's band edges", "program": "VASP 6.6.1 for the supercells' structures, with our DFT code for their energies, our DFT code for the band edges and the permittivity, and pydefect 0.10.1 for the correction", "known_error": "This sort of defect wasn't checked systematically, but donors' levels deeper than 0.1 eV were 0.4 eV from measured ones on average, and anion vacancies' 0.6 eV; formation energies were 0.5 eV off for Schottky and Frenkel pairs, nearly all in halides, and a like calculation of neutral oxygen vacancies was 0.8 eV off. All those tests but the oxygen vacancies' had VASP's energies for the supercells, and not our DFT code's. The cells weren't relaxed again in our DFT code, which would usually change the energies only slightly. A capture's relaxation and emission peak are more sensitive to that."}, "notes": ["Charges from +1 to −1 were calculated, in a supercell of 128 atoms whose images lie 10.1 Å apart. There, at one mean-value k-point, away from Γ, VASP relaxed nine defect structures with PBEsol, and then, with r²SCAN, the best at each charge that the defect held. A relaxation stops, often at its first step in the second functional, once it is predicted to gain under 4 meV more in the first or 8 meV in the second, and that gain is counted. One that runs out of steps may have up to 50 meV left. The size correction (after Kumagai and Oba) uses a static permittivity of 18 to 28 by axis. Of two sites it is on the one that is lowest at a charge of +1, by 0.48 eV in PBEsol. Its other charges were started only there, and on another site its levels may differ.", "Only the nearest neighbours are listed, so longer bonds may be left out. In such a compound of Ti, HSE06's gap may be too wide as well as too narrow, and the levels' depths err with it. The edges' error also passes into the formation energies of charged states, and of those with a shallow or localised carrier.", "The remaining notes are on the crystal's structure and ground state.", "The gap in r²SCAN is typically 20 to 30% too narrow, by our tests."], "caution": "Some of these results are doubtful; see the notes after them.", "values": {"host_band_gap_eV": 3.69, "stable_charges": [1, 0], "further_charges_may_be_stable": true, "transition_levels": [{"charges": "+1/0", "above_valence_band_eV": 3.08, "below_conduction_band_eV": 0.61, "kind": "electron localised at the defect"}], "formation_energy_with_fermi_level_at_valence_band_top_eV": {"+1": -2.59, "0": 0.49}, "formation_energy_with_fermi_level_in_mid_gap_eV": -0.74, "growth_for_these_energies": {"favours_the_defect": "most", "chemical_potentials_from_elements_at_0_K_eV": {"Ti": -3.81, "In": 0.0}, "in_equilibrium_with": ["elemental In", "solid TiO₂ from the Materials Project"]}, "opposite_growth": {"chemical_potentials_from_elements_at_0_K_eV": {"Ti": -7.78, "In": -2.98}, "in_equilibrium_with": ["O₂ gas at 1000 K and 1 bar", "solid In₂O₃ from the Materials Project"], "adds_to_formation_energy_eV": 0.99}, "unpaired_electrons": {"+1": 0, "0": 1}, "capture_of_a_carrier": {"charge_before": 0, "captures": "hole", "zero_phonon_line_eV": 3.08, "relaxation_energy_eV": 0.82, "mean_phonon_energy_meV": 69, "huang_rhys_factor": 11.9, "classical_barrier_to_nonradiative_capture_eV": 1.57, "emission_peak_if_radiative_eV": 2.27, "emission_width_at_300_K_eV": 0.6}}, "structure": {"cell": {"a": 7.277, "b": 3.5, "c": 14.955}, "sites": [["In", "4c", 0.0999, 0.25, 0.0835], ["In", "4c", 0.1725, 0.25, 0.7395], ["Ti", "4c", 0.1088, 0.25, 0.4222], ["O", "4c", 0.2411, 0.25, 0.3195], ["O", "4c", 0.3464, 0.25, 0.4957], ["O", "4c", 0.3714, 0.25, 0.1487], ["O", "4c", 0.4264, 0.25, 0.9545], ["O", "4c", 0.4391, 0.25, 0.6756]], "relaxed_in": "r²SCAN", "starting_structure": "a calculated one from the Materials Project"}, "ground_state": {"method": "r²SCAN", "program": "our DFT code", "energy_above_hull_meV_per_atom": 0, "magnetic_order": "none"}, "notes_on_the_results": {"notes": ["Aligned by the mean electrostatic potential, HSE06's valence-band top lies 0.70 eV below r²SCAN's, and its conduction-band bottom 0.25 eV above r²SCAN's, whose gap is 2.74 eV with the supercell's settings. Unless it is said below, a deep level stays put while those edges move, so its depth changes by that edge's shift.", "The formation energies and levels are from single points in our DFT code with r²SCAN, at the same k-point, on the structures that VASP relaxed: the perfect cell's and the defect's at charges of +1 and 0, and also as the trapped electron distorts it. The elements' energies are our DFT code's too, as the chemical potentials are. The structures, the spins, the orbitals that decide which states count and the relaxation that follows a capture are VASP's. So are r²SCAN's own gap and band edges above, and the energy by which the perfect crystal traps a carrier, which therefore compares only roughly with the energies here.", "At the level (+1/0) the electron is localised on a single Ti (one with 6 O neighbours). Its energy is taken from the orbital that it fills, in the distorted cell with that orbital empty, since r²SCAN would spread it out, and moves with the conduction-band bottom from r²SCAN to HSE06. It isn't known whether the defect can turn negative, since no starting structure put a second electron into the first one's distortion.", "At a charge of +1, it has 6 O at 1.95 to 2.11 Å, where In had 6 O at 2.12 to 2.24 Å. At a charge of 0 the defect has the localised electron. 88% of its orbital is on one Ti. The Ti's 6 bonds to O, of 1.95 to 2.11 Å, change by between −0.01 and +0.13 Å.", "At a charge of 0 the defect can capture a hole from the valence-band top, which frees 3.08 eV. The atoms then move, by 1.8 amu^½ Å in mass-weighted distance, and give 0.82 eV to phonons, so the emission peaks at 2.27 eV. Of that relaxation, 0.25 eV is the correction for the cell's size, mostly for the ions' polarisation beyond it. The motion and its forces are only those within the cell. By the forces that set off that motion, the phonons' mean energy is 69 meV, and so the Huang–Rhys factor is 12. That makes the band 0.56 eV wide at half its height in the cold, and 0.60 eV at 300 K. The two states' parabolas cross 1.6 eV up, which is the classical barrier to capture without light. Any error in HSE06's gap passes into these energies. Stiff modes rule the phonons' mean energy, so the Huang–Rhys factor is a lower bound. The hole is taken from its band's edge, though by this method it first traps itself in this crystal, by 0.71 eV, which would lower the zero-phonon line by as much. In our tests in GaN, this method's emission peaks were 0.15 to 0.9 eV too low.", "Where Ti has a partly filled d or f shell, its levels are less sure, since r²SCAN misplaces such a shell. At a charge of −1 the extra electrons spread widely from each of the search's usual starting structures that settled in PBEsol, whose conduction band lies too low. So four distorted starting structures were relaxed again at a k-point where that band lies 0.78 eV higher. None gave a settled structure with those electrons localised in the gap. A DX centre isn't ruled out.", "O₂ is taken as no richer than at 1000 K and 1 bar, and all else is at 0 K. With the Fermi level less than 2.59 eV above the valence-band top its energy is below zero, so it would form until it had pushed the Fermi level back."]}, "run_times": {"this_property": ["Our DFT code, r²SCAN single point, 5 runs: from 18 s (32 atoms, 30 k-points) to 2.8 min (128 atoms, 1 k-point, spin-polarised) on 4 vCPUs, summing to 8.2 min.", "Our DFT code, HSE06 single point with band energies (32 atoms, 30 k-points, bands at 3 k-points): 3.9 min on 16 vCPUs (AMD EPYC).", "Our DFT code, r²SCAN single point with band energies (32 atoms, 64 k-points, bands at 4 k-points): 13 s on 16 vCPUs (AMD EPYC).", "Our DFT code, r²SCAN single point with band energies (32 atoms, 64 k-points, bands at 14 k-points): 58 s on 4 vCPUs (Intel Xeon).", "Our DFT code, r²SCAN DFPT Γ-point phonons, permittivity and Born charges with their ground state (32 atoms, 42 k-points, further k-points of its own for the field's response): 1.8 min on 16 vCPUs (AMD EPYC).", "pydefect, finite-size charge corrections, 15 runs: 2 to 5 s each on 4 vCPUs, summing to 45 s.", "Its runs, timed or not, include those on the perfect crystal, and any on an element, but not those behind its hull of competing phases."]}}